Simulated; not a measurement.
{"material": "amorphous SiO₂/largely crystalline HfO₂ with an oxide layer of 75% Dy and 25% Ti", "family": "dipole layers between amorphous silica and largely crystalline hafnia", "design": {"dopant": "Dy", "codopant": "Ti", "share": 25}, "added_cations_1e14_per_cm2": {"Dy": 5.44, "Ti": 1.81}, "method": "Learned potentials made this structure. NEP89 quenched the two films, and PET-MAD relaxed them, and then, with every mass set to 25 u, melted the middle of the stack at 5000 K, held it at 3200 K for 4.5 ps, cooled it to 1400 K in 9 ps and then to 100 K, and relaxed it. r²SCAN in our DFT code at 500 eV (PAW, Γ point, dipole correction) then relaxed it for up to 12 steps, towards 0.12 eV/Å. Atoms tagged 0 stayed where the potentials put them, and those tagged 2 moved as one body. The undoped stacks' and crystalline oxides' values were calculated beforehand in our DFT code, with the same PAW files. A threshold shift is the vacuum step of a blank, which is the same stack with a layer of HfO₂, less this stack's. The learned potential is poor for open 4f shells, so it melted Y in place of Dy, and only the DFT relaxation tells the two apart. There Dy is trivalent, with its 4f electrons held in the core, so their levels are left out of the gap.", "check_against_measurements": "This method missed its check: for six elements, differences between mean shifts were 0.32 V off, where 0.25 was allowed and predicting no change gives 0.44. That supports a large change's direction, and not its size. The other quantities are unchecked. Measured with Dy alone, in other stacks: about −0.25 V from a 1 nm cap, of which an unknown share reached the interface (Van Elshocht et al., Journal of Vacuum Science and Technology B 27, 209, 2009). Measured with Ti alone, in other stacks: about +0.25 V for 1 nm of its oxide (Maeng et al., Applied Physics Letters 96, 082905, 2010).", "limits": "There is no silicon channel, gate metal or fixed charge, and the layer was put at the interface by hand. The potentials have no explicit long-range electrostatics. PET-MAD's energies favour large dipoles more than r²SCAN's do, so it probably exaggerates differences between layers. The slab's free faces can set its gap. The melt's height is fixed by an assumed volume for each oxide, which the added thickness mostly repeats.", "note": "This is one small glass. Its step scatters from glass to glass by 0.6 to 1.2 V, depending on the layer, so only the mean of many is a prediction. A state's shares are as our DFT code divides it among the atoms, and another division would give other shares.", "caution": "Some of these results are doubtful; see the notes after them.", "zero_of_the_shifts": "The blank only adds HfO₂ to HfO₂, which should shift nothing, yet its vacuum step lies 0.26 ± 0.05 V from that of the stack with no layer, for an unknown cause. So the zero of these shifts is unsure by about that much, and those from the blank were mostly more negative than the measured ones. This layer's mean shift is negative from the blank and positive from the stack with no layer, so the calculation doesn't show which way it moves a threshold.", "threshold_shift_of_all_cells_V": {"mean": -0.188, "standard_error": 0.069, "cells": 127, "mean_from_the_stack_with_no_layer": 0.077}, "r2SCAN": {"vacuum_step_hafnia_less_silica_eV": -2.502, "slab_gap_eV": 2.049, "highest_filled_state_shares": {"Si": 0.04, "O": 0.95, "Hf": 0.0, "Dy": 0.01, "Ti": 0.0}, "lowest_empty_state_shares": {"Si": 0.0, "O": 0.2, "Hf": 0.05, "Dy": 0.0, "Ti": 0.75}, "threshold_shift_V": 0.589, "largest_force_left_eV_per_angstrom": 0.101, "dopants": {"Dy": {"effective_coordination_number": 5.71, "oxygen_bond_angstrom": 2.312, "share_of_its_oxygens_on_Si": 0.57, "share_of_its_oxygens_on_Hf": 0.57}, "Ti": {"effective_coordination_number": 4.8, "oxygen_bond_angstrom": 1.903, "share_of_its_oxygens_on_Si": 0.3, "share_of_its_oxygens_on_Hf": 0.6}}, "Si_O_Si_bridges": 40, "oxygens_on_one_Si": 16, "O_O_bonds": 0}, "structure_from_the_learned_potentials": {"cell_angstrom": [10.5, 10.5, 29.0], "elements": "Si Si O O O O Si Si O Si Si Si O O Si O O O O O Si Si Si O Si Si O O Si Si O Si O O O O O Si Si O O O O O O O O O O O Si O Si O O O Si O O O Si O O O O O O O O Si Si O O O O O O O O Hf Hf O Hf Hf O O Hf O O Hf Hf O O O Hf O O O O O O O Hf O O Hf Hf Hf Hf O O Hf Hf O O O Hf Hf O O O O O O Hf O O Hf Hf O O O O Hf O O Hf O O O Hf O Hf O O Dy O Ti O O O Dy O Dy O O O Dy Dy Ti O O Dy O O", "tags": "010100010111011111010101011000001110111100011011101101011010000110011010122222112222222112211212121211111112222112212221112122121212211111221111111111111111111111111", "positions_angstrom": [[0.085, 1.847, 6.234], [0.946, 7.984, 9.268], [5.733, 1.923, 8.897], [1.983, 2.441, 11.695], [9.48, 2.924, 5.603], [9.494, 8.159, 6.174], [8.336, 3.964, 6.23], [1.862, 8.19, 12.125], [6.788, 7.422, 5.945], [2.728, 3.724, 11.073], [6.867, 0.864, 9.481], [4.455, 9.833, 12.65], [6.843, 3.628, 5.656], [2.736, 6.867, 12.016], [5.643, 7.634, 10.797], [7.046, 9.899, 8.695], [4.519, 6.333, 13.914], [0.692, 8.033, 13.271], [8.656, 5.58, 6.126], [7.173, 2.204, 15.904], [0.212, 9.227, 6.526], [0.066, 5.145, 10.452], [4.4, 2.756, 8.502], [9.565, 2.477, 12.271], [8.275, 7.118, 6.606], [7.962, 8.62, 9.338], [1.326, 8.694, 10.697], [4.267, 8.167, 5.163], [3.259, 9.254, 5.913], [3.869, 7.798, 8.282], [1.657, 8.867, 5.802], [5.261, 3.991, 5.917], [4.998, 9.838, 14.142], [9.818, 5.116, 11.928], [2.84, 9.347, 12.749], [4.216, 2.88, 5.292], [4.745, 8.075, 9.56], [0.439, 4.627, 15.742], [7.019, 2.744, 14.315], [3.679, 3.327, 9.827], [1.594, 2.156, 5.685], [10.28, 0.24, 6.038], [2.362, 7.375, 8.71], [7.177, 7.728, 10.47], [0.586, 0.134, 12.89], [8.092, 7.309, 8.227], [8.401, 1.619, 9.441], [5.203, 6.168, 11.312], [6.776, 0.577, 11.041], [3.715, 9.208, 7.484], [9.436, 3.884, 12.982], [9.136, 9.325, 10.167], [5.203, 6.975, 5.842], [7.916, 3.949, 13.698], [8.313, 3.641, 7.811], [7.489, 1.274, 13.697], [0.174, 9.455, 13.942], [0.012, 2.103, 7.836], [0.052, 6.624, 9.684], [4.516, 6.73, 7.282], [3.172, 1.799, 5.962], [5.078, 5.465, 5.217], [3.427, 1.845, 7.573], [1.647, 4.806, 10.586], [9.94, 3.883, 9.665], [3.462, 0.288, 5.406], [4.916, 3.97, 7.529], [5.288, 8.678, 11.957], [9.07, 9.626, 14.037], [9.313, 2.744, 8.704], [4.044, 5.99, 12.422], [0.502, 9.185, 8.144], [2.92, 4.383, 18.307], [4.336, 4.29, 22.024], [1.86, 2.534, 23.782], [4.669, 6.04, 23.836], [9.919, 2.532, 23.836], [1.86, 6.037, 23.782], [8.205, 0.571, 18.136], [9.316, 6.216, 18.321], [3.226, 9.536, 22.309], [7.109, 9.538, 23.78], [5.814, 7.786, 23.41], [0.562, 4.282, 23.411], [4.336, 0.788, 22.025], [1.808, 7.787, 21.823], [0.561, 7.783, 23.41], [2.91, 6.104, 20.208], [0.468, 3.423, 16.858], [0.565, 0.783, 23.412], [8.477, 9.535, 22.309], [4.391, 6.172, 16.447], [5.757, 6.056, 19.87], [9.589, 0.784, 22.024], [4.184, 2.634, 18.477], [7.059, 7.783, 21.823], [2.722, 0.819, 18.22], [1.86, 9.535, 23.782], [0.304, 9.484, 20.12], [7.11, 6.038, 23.783], [2.619, 1.402, 14.409], [2.863, 9.499, 20.096], [6.923, 4.242, 19.642], [8.226, 2.469, 19.999], [9.76, 1.372, 16.108], [1.523, 7.77, 19.736], [1.626, 4.27, 19.768], [3.225, 6.039, 22.309], [5.811, 0.786, 23.411], [4.668, 9.536, 23.836], [7.106, 2.535, 23.781], [4.159, 9.607, 18.44], [8.165, 0.383, 15.424], [9.919, 6.033, 23.834], [1.809, 4.286, 21.826], [8.472, 4.3, 18.15], [8.476, 2.533, 22.31], [8.476, 6.034, 22.308], [4.666, 2.539, 23.837], [8.218, 9.551, 20.187], [2.893, 2.523, 20.179], [2.739, 7.656, 18.139], [9.586, 4.282, 22.025], [5.298, 0.851, 18.063], [3.226, 2.538, 22.309], [7.058, 0.785, 21.824], [0.4, 2.656, 19.458], [5.811, 4.287, 23.412], [9.409, 2.354, 18.004], [7.056, 4.287, 21.826], [8.238, 6.055, 20.116], [1.809, 0.788, 21.824], [9.587, 7.785, 22.022], [6.756, 7.851, 19.702], [0.15, 0.49, 18.214], [5.676, 9.61, 19.929], [6.803, 0.828, 19.657], [3.706, 2.571, 16.496], [4.337, 7.788, 22.022], [9.919, 9.533, 23.836], [1.461, 0.787, 19.76], [0.427, 5.908, 19.49], [4.282, 6.021, 18.441], [5.354, 7.904, 18.123], [3.551, 4.425, 12.342], [3.949, 4.462, 15.154], [5.703, 2.537, 19.945], [2.313, 0.995, 12.715], [6.708, 9.746, 16.056], [4.08, 0.781, 12.071], [1.891, 5.333, 15.49], [5.274, 8.119, 15.614], [5.431, 3.005, 14.289], [1.504, 7.493, 16.299], [0.886, 9.487, 15.42], [10.176, 5.944, 16.433], [3.8, 9.511, 16.443], [4.988, 0.992, 15.612], [1.488, 1.158, 16.274], [9.472, 9.533, 18.773], [8.192, 7.925, 18.233], [5.472, 4.255, 18.158], [8.792, 0.512, 11.783], [10.387, 4.122, 14.316], [0.149, 8.044, 18.08]]}, "structure_after_r2SCAN": {"cell_angstrom": [10.5, 10.5, 29.0], "elements": "Si Si O O O O Si Si O Si Si Si O O Si O O O O O Si Si Si O Si Si O O Si Si O Si O O O O O Si Si O O O O O O O O O O O Si O Si O O O Si O O O Si O O O O O O O O Si Si O O O O O O O O Hf Hf O Hf Hf O O Hf O O Hf Hf O O O Hf O O O O O O O Hf O O Hf Hf Hf Hf O O Hf Hf O O O Hf Hf O O O O O O Hf O O Hf Hf O O O O Hf O O Hf O O O Hf O Hf O O Dy O Ti O O O Dy O Dy O O O Dy Dy Ti O O Dy O O", "tags": "010100010111011111010101011000001110111100011011101101011010000110011010122222112222222112211212121211111112222112212221112122121212211111221111111111111111111111111", "positions_angstrom": [[0.085, 1.847, 6.234], [0.948, 7.992, 9.251], [5.733, 1.923, 8.897], [1.963, 2.462, 11.63], [9.48, 2.924, 5.603], [9.494, 8.159, 6.174], [8.336, 3.964, 6.23], [1.896, 8.185, 12.099], [6.788, 7.422, 5.945], [2.724, 3.746, 11.037], [6.859, 0.857, 9.47], [4.508, 9.821, 12.443], [6.843, 3.628, 5.656], [2.745, 6.849, 11.976], [5.676, 7.571, 10.707], [7.068, 9.895, 8.687], [4.665, 6.358, 13.736], [0.769, 8.056, 13.305], [8.656, 5.58, 6.126], [7.291, 2.318, 15.843], [0.212, 9.227, 6.526], [0.084, 5.169, 10.388], [4.4, 2.756, 8.502], [9.59, 2.505, 12.176], [8.275, 7.118, 6.606], [7.982, 8.619, 9.33], [1.324, 8.69, 10.692], [4.267, 8.167, 5.163], [3.259, 9.254, 5.913], [3.869, 7.798, 8.282], [1.657, 8.867, 5.802], [5.261, 3.991, 5.917], [5.11, 9.954, 13.903], [9.841, 5.167, 11.859], [2.903, 9.321, 12.71], [4.216, 2.88, 5.292], [4.788, 8.125, 9.515], [0.564, 4.735, 15.548], [7.129, 2.817, 14.248], [3.7, 3.346, 9.824], [1.594, 2.156, 5.685], [10.28, 0.24, 6.038], [2.362, 7.375, 8.71], [7.216, 7.696, 10.455], [0.629, 0.141, 12.779], [8.092, 7.309, 8.227], [8.394, 1.627, 9.459], [5.181, 6.089, 11.12], [6.76, 0.534, 11.03], [3.715, 9.208, 7.484], [9.504, 3.914, 12.882], [9.144, 9.328, 10.174], [5.203, 6.975, 5.842], [8.017, 4.026, 13.64], [8.313, 3.641, 7.811], [7.553, 1.326, 13.661], [0.225, 9.518, 13.882], [0.012, 2.103, 7.836], [0.049, 6.639, 9.629], [4.516, 6.73, 7.282], [3.172, 1.799, 5.962], [5.078, 5.465, 5.217], [3.427, 1.845, 7.573], [1.668, 4.839, 10.536], [9.969, 3.888, 9.634], [3.462, 0.288, 5.406], [4.916, 3.97, 7.529], [5.284, 8.543, 11.921], [9.13, 9.679, 14.024], [9.313, 2.744, 8.704], [4.081, 5.987, 12.294], [0.502, 9.185, 8.144], [3.033, 4.46, 18.059], [4.432, 4.364, 21.752], [1.955, 2.608, 23.51], [4.764, 6.114, 23.564], [10.014, 2.606, 23.564], [1.955, 6.111, 23.51], [8.298, 0.607, 17.804], [9.434, 6.306, 18.049], [3.321, 9.61, 22.037], [7.204, 9.612, 23.508], [5.909, 7.86, 23.138], [0.658, 4.356, 23.139], [4.432, 0.862, 21.753], [1.904, 7.861, 21.551], [0.657, 7.857, 23.138], [3.012, 6.177, 19.954], [0.598, 3.586, 16.725], [0.66, 0.857, 23.14], [8.572, 9.609, 22.037], [4.446, 6.272, 16.227], [5.872, 6.119, 19.625], [9.684, 0.858, 21.752], [4.283, 2.708, 18.219], [7.154, 7.857, 21.551], [2.814, 0.864, 17.956], [1.955, 9.609, 23.51], [0.416, 9.553, 19.89], [7.206, 6.112, 23.511], [2.797, 1.351, 14.205], [2.98, 9.568, 19.838], [7.025, 4.323, 19.358], [8.331, 2.522, 19.705], [9.895, 1.534, 15.896], [1.63, 7.837, 19.478], [1.717, 4.338, 19.487], [3.32, 6.113, 22.037], [5.907, 0.86, 23.139], [4.763, 9.61, 23.564], [7.202, 2.609, 23.509], [4.265, 9.661, 18.168], [8.233, 0.464, 15.407], [10.015, 6.107, 23.562], [1.904, 4.36, 21.554], [8.571, 4.405, 17.892], [8.571, 2.607, 22.038], [8.571, 6.108, 22.036], [4.761, 2.613, 23.565], [8.324, 9.643, 19.914], [3.002, 2.59, 19.913], [2.857, 7.722, 17.911], [9.682, 4.356, 21.753], [5.378, 0.92, 17.802], [3.321, 2.612, 22.037], [7.154, 0.859, 21.552], [0.507, 2.722, 19.233], [5.906, 4.361, 23.14], [9.52, 2.472, 17.743], [7.152, 4.361, 21.554], [8.349, 6.142, 19.856], [1.904, 0.862, 21.552], [9.682, 7.859, 21.75], [6.874, 7.917, 19.426], [0.227, 0.576, 17.997], [5.787, 9.682, 19.66], [6.9, 0.892, 19.355], [3.729, 2.634, 16.267], [4.433, 7.862, 21.75], [10.014, 9.607, 23.564], [1.567, 0.86, 19.499], [0.536, 5.983, 19.222], [4.384, 6.1, 18.204], [5.47, 7.957, 17.887], [3.554, 4.427, 12.319], [4.04, 4.534, 14.976], [5.817, 2.608, 19.674], [2.357, 0.963, 12.531], [6.714, 9.824, 15.877], [4.042, 0.686, 11.729], [2.004, 5.438, 15.264], [5.377, 8.177, 15.32], [5.541, 3.058, 14.178], [1.691, 7.611, 16.034], [0.982, 9.626, 15.325], [10.293, 6.062, 16.184], [3.861, 9.488, 16.186], [5.052, 1.053, 15.356], [1.603, 1.28, 16.044], [9.614, 9.601, 18.522], [8.308, 7.997, 17.964], [5.576, 4.331, 17.885], [8.795, 0.538, 11.737], [10.519, 4.118, 14.173], [0.274, 8.134, 17.832]]}, "notes_on_the_results": {"known_limit": "Where our DFT code holds a lanthanide's 4f shell in the core, it uses pslibrary's PAW files with an added f projector. That projector was set by agreement with VASP, so a repeat in VASP isn't wholly independent. "}, "run_times": ["melt and quench of 2 cells with the learned potential PET-MAD, 64 runs (165 atoms): 1,990 to 5,839 s each on 4 vCPUs (AMD EPYC, Intel Xeon).", "r²SCAN relaxation in our DFT code, 128 runs (165 atoms): 114 to 1,464 s each on 16 vCPUs (AMD EPYC, Intel Xeon).", "HSE06 single point in our DFT code, 4 runs (165 atoms): 517 to 882 s each on 16 vCPUs (AMD EPYC)."]}